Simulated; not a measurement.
{"reaction": "AlEt3(AsH3) → AlEt3 + AsH3", "what": "Loss of AsH3 from (arsine)triethylaluminium as a neutral molecule, in the gas", "ligands": {"Et": "ethyl", "AsH3": "arsine"}, "about": "Each species is calculated as one uncharged molecule in vacuum, in its lowest form found, whatever its form in a real solid, liquid or vapour. Molecules are chosen to fill series, and some have never been made.", "series": ["Loss of L from AlEt3L as a neutral molecule, in the gas", "Loss of AsH3 from Al(AsH3)Z3 as a neutral molecule, in the gas"], "method": {"program": "The DFT code, in Gaussian basis sets, with all electrons and scalar relativity (X2C).", "structures": "Shapes, conformers and spins were searched with the learned potential OrbMol-v2. The lowest few of each spin were then relaxed in PBE0-D3(BJ), which also gave the harmonic vibrations. That used x2c-TZVPPall on C and H, and the energies' basis on other atoms.", "energies": "Single points on those structures, each with a search for lower electronic states, in x2c-TZVPPall (quadruple zeta from K on) with added diffuse functions, and with no counterpoise correction. Open shells are unrestricted, and so is a singlet where that lowers it. Each species has the spin that is lowest in ωB97M-V, which is the main method. ωB97M(2) is a double hybrid.", "CCSD(T)": "On restricted Hartree–Fock orbitals, in x2c-TZVPPall, plus MP2's change on going to x2c-QZVPPall with added diffuse functions. Hf to Hg instead have cc-pwCVTZ-PP and cc-pwCVQZ-PP, with core potentials. The valence is correlated, with any shells just under it, and the rest is frozen. It isn't extrapolated to a complete basis.", "thermal_terms": "An ideal gas at 1 bar, of rigid rotors with PBE0-D3(BJ)'s unscaled harmonic vibrations. The entropy of modes under about 100 cm⁻¹ is damped by Grimme's formula. Only one conformer counts, so entropies and free energies of floppy molecules are rough. All the methods share these terms, and the spin–orbit shift.", "charges_and_bond_orders": "Intrinsic charges and spin populations come from the DFT code's own form of intrinsic atomic orbitals, and bond orders are Wiberg–Mayer indices in similar orbitals.", "spin_orbit_coupling": "Only degenerate radicals' first-order lowering is counted, from their PBE0 orbitals, or for a free atom from the DFT code's built-in PBE atom."}, "check_against_measurements": "On 25 measured binding enthalpies of neutral ligands (mostly CO on transition metals, and amines and ethers on group 13), ωB97M-V is off by a mean of 13 kJ/mol (12%), and misses the marks that were set beforehand. Its changes between like molecules are 52% off, and 23 of the 27 clear ones have the right sign. The other methods' mean errors are PBE0-D3(BJ) 14% (a miss), r²SCAN-D4 17% (a miss), ωB97M(2) 27% (a miss), CCSD(T) 9.9% on 18. CCSD(T)'s leaves out 2 cases with a free Cu atom or opposed spins, withheld by a rule made after this check showed that such values can be far off.", "check_of_the_search": "Of 139 random reactions that were searched again, with 2.5 times the effort and other random starts, 0 of 263 species and 2 of 32 saddles came out over 4 kJ/mol lower. The largest fall in a barrier was 41 kJ/mol (13%). The reaction enthalpies moved by a mean of 0.1 kJ/mol (0.04%). That leaves out 1 whose repeat hadn't ended.", "products_less_reactants": {"enthalpy_at_298_K_kJ_per_mol": {"ωB97M-V": 35.3, "PBE0-D3(BJ)": 41.8, "r²SCAN-D4": 36.3, "ωB97M(2)": 35.5, "CCSD(T)": 36.6}, "agreement": "The 5 values agree on its sign. They span 7 kJ/mol, or 18% of ωB97M-V's.", "its_parts_kJ_per_mol": {"ωB97M-V electronic energy": 41.6, "spin–orbit shift": 0.0, "PBE0-D3(BJ) zero-point energy": -6.3, "heating to 298 K": 0.0}, "PBE0-D3(BJ)_entropy_at_298_K_J_per_mol_K": 140, "ωB97M-V_Gibbs_energy_at_1_bar_kJ_per_mol": {"298 K": -6, "500 K": -36, "700 K": -65}, "D3(BJ)_dispersion's_part_of_PBE0's_value_kJ_per_mol": 17.8}, "the_broken_bond_in_PBE0-D3(BJ)": {"ligand": "AsH3", "distances_Å": {"Al–As": 2.714}, "bond_order": 0.43, "relaxed_force_constant_N_per_m": 34, "ligand's_intrinsic_charge_e": 0.25, "ligand's_Bader_charge_e": 0.04, "electronic_energy_to_part_the_unrelaxed_fragments_kJ_per_mol": 60, "their_relaxation_afterwards_kJ_per_mol": {"the rest": -9, "the ligand": -3}}, "ceilings_on_the_rate": {"method": "A rough ceiling, as no path was searched: the equilibrium constant, times the rate at which the two products would rejoin if every collision of hard spheres 5 Å across did so, and at most kT/h. A barrier to rejoining, a change of spin or the need to line up makes the real rate lower, perhaps by powers of ten. It's the forward rate alone, in the high-pressure limit, so a small molecule at a reactor's pressure can be far slower, and a surface far faster. The rates aren't checked against measurements, and an error of 10 kJ/mol changes one 8-fold at 300 °C. The methods share their entropies, whose error can be tenfold too, and isn't in the spread.", "200 °C": {"log10_of_the_rate_per_s": {"ωB97M-V": 13.0, "PBE0-D3(BJ)": 12.6, "r²SCAN-D4": 13.0, "ωB97M(2)": 13.0, "CCSD(T)": 13.0}, "spread_across_methods_in_powers_of_ten": 0.4, "at the cap that kT/h sets": ["ωB97M-V", "r²SCAN-D4", "ωB97M(2)", "CCSD(T)"]}, "300 °C": "In every method it's at the cap that kT/h sets, 10^13.1 per s, so the energies don't limit it.", "400 °C": "In every method it's at the cap that kT/h sets, 10^13.1 per s, so the energies don't limit it."}, "species": [{"species": "AlEt3(AsH3)", "name": "(arsine)triethylaluminium", "formula": "C6H18AlAs", "spin": "singlet", "starts_relaxed": {"by the learned potential": 48, "by DFT, until clearly higher": 4}, "in_PBE0-D3(BJ)": {"bonds_to_the_centre": [{"ligand": "Et", "count": 3, "distances_Å": {"Al–C": 1.981}, "bond_order": 0.8, "relaxed_force_constant_N_per_m": 205, "ligand's_intrinsic_charge_e": -0.39}, {"ligand": "AsH3", "count": 1, "distances_Å": {"Al–As": 2.714}, "bond_order": 0.43, "relaxed_force_constant_N_per_m": 34, "ligand's_intrinsic_charge_e": 0.25}], "angles_degrees": {"As–Al–C": [96], "C–Al–C": [119]}, "centre's_charge_e": {"intrinsic": 0.92, "Bader": 2.28}, "dipole_moment_D": 2.41, "highest_filled_level_eV": -6.59, "orbital_gap_eV": 5.92, "zero_point_energy_kJ_per_mol": 570.2, "entropy_at_298_K_J_per_mol_K": 520, "strongest_harmonic_infrared_bands_[cm⁻¹,km/mol]": [[626, 133], [649, 155], [3014, 205], [3070, 204], [3096, 109]], "atoms_Å": "Al 0.000 0.000 0.000; C 1.589 0.945 -2.326; C 0.437 1.332 -1.400; H 2.525 0.800 -1.774; H 1.793 1.698 -3.093; H 1.389 0.003 -2.843; H 0.640 2.302 -0.932; H -0.469 1.497 -1.998; C 0.158 -2.872 0.756; C 0.127 -1.926 -0.444; H -0.731 -2.757 1.381; H 0.217 -3.926 0.468; H 1.018 -2.677 1.406; H 1.005 -2.097 -1.079; H -0.730 -2.178 -1.082; C -0.856 1.974 2.051; C -1.116 0.558 1.538; H 0.176 2.099 2.397; H -1.502 2.250 2.890; H -1.009 2.719 1.267; H -1.001 -0.164 2.355; H -2.168 0.469 1.236; As 2.377 0.166 1.301; H 2.508 -0.280 2.734; H 3.595 -0.563 0.797; H 3.056 1.497 1.488"}}, {"species": "AlEt3", "name": "triethylaluminium", "formula": "C6H15Al", "spin": "singlet", "starts_relaxed": {"by the learned potential": 32, "by DFT, until clearly higher": 3}, "in_PBE0-D3(BJ)": {"bonds_to_the_centre": [{"ligand": "Et", "count": 3, "distances_Å": {"Al–C": 1.967}, "bond_order": 0.82, "relaxed_force_constant_N_per_m": 216, "ligand's_intrinsic_charge_e": -0.37}], "angles_degrees": {"C–Al–C": [120]}, "centre's_charge_e": {"intrinsic": 1.12, "Bader": 2.27}, "dipole_moment_D": 0.02, "highest_filled_level_eV": -6.91, "orbital_gap_eV": 6.44, "zero_point_energy_kJ_per_mol": 506.6, "entropy_at_298_K_J_per_mol_K": 437, "strongest_harmonic_infrared_bands_[cm⁻¹,km/mol]": [[652, 193], [3007, 70], [3030, 155], [3090, 109], [3102, 104]], "atoms_Å": "Al 0.000 0.000 0.000; C 2.726 -1.173 0.277; C 1.542 -1.016 -0.677; H 3.141 -0.205 0.565; H 2.434 -1.675 1.203; H 3.542 -1.755 -0.160; H 1.177 -2.004 -0.990; H 1.870 -0.548 -1.614; C -1.163 1.589 2.236; C 0.007 0.689 1.842; H -1.109 1.916 3.279; H -2.123 1.083 2.108; H -1.203 2.491 1.620; H 0.057 -0.178 2.516; H 0.959 1.208 2.010; C -1.438 -0.164 -2.606; C -1.563 0.302 -1.155; H -1.220 -1.233 -2.669; H -2.350 0.013 -3.183; H -0.625 0.350 -3.125; H -2.421 -0.189 -0.676; H -1.816 1.369 -1.119"}}, {"species": "AsH3", "name": "arsine", "formula": "H3As", "smiles": "[AsH3]", "spin": "singlet"}], "run_times": ["search over shapes, conformers and spins, with the learned potential OrbMol-v2, 3 runs (4 to 26 atoms): 18 to 292 s each on 4 vCPUs (AMD EPYC).", "PBE0-D3(BJ) relaxations and vibrations, in the DFT code, 2 runs (22 to 26 atoms): 84 to 382 s each on 8 vCPUs (AMD EPYC).", "single points in four functionals, with PBE0's charges and bond orders, in the DFT code, 2 runs (22 to 26 atoms): 69 to 149 s each on 8 vCPUs (AMD EPYC).", "PBE0-D3(BJ) relaxations and vibrations, in the DFT code (4 atoms): 25 s on 4 vCPUs (AMD EPYC).", "single points in four functionals, with PBE0's charges and bond orders, in the DFT code (4 atoms): 11 s on 4 vCPUs (AMD EPYC).", "CCSD(T) in a triple-zeta basis, and MP2 in a quadruple-zeta one, in the DFT code (26 atoms): 27 s on one H200.", "CCSD(T) in a triple-zeta basis, and MP2 in a quadruple-zeta one, in the DFT code (22 atoms): 281 s on 16 vCPUs (AMD EPYC).", "CCSD(T) in a triple-zeta basis, and MP2 in a quadruple-zeta one, in the DFT code (4 atoms): 5 s on 4 vCPUs (AMD EPYC).", "PBE0-D3(BJ) single points of the two unrelaxed fragments, in the DFT code (22 atoms): 8 s on 8 vCPUs (AMD EPYC)."]}